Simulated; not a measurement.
{"property": "adsorption energy", "adsorbate": "SiMe4", "adsorbate_name": "tetramethylsilane", "adsorbate_formula": "C4H12Si", "surface": "W(110), with half a layer of O in threefold hollows (2×1)", "series": ["Adsorption of trimethylsilyl compounds, Me3SiX, on W(110), with half a layer of O in threefold hollows (2×1), changing the group X", "Adsorption of the methylchlorosilanes on W(110), with half a layer of O in threefold hollows (2×1), changing the number of Cl", "Adsorption of the methylsilanes on W(110), with half a layer of O in threefold hollows (2×1), changing the number of methyl groups", "Adsorption of the compounds SiX4 on W(110), with half a layer of O in threefold hollows (2×1), changing the ligands", "Adsorption of SiMe4 on metals with adsorbed O, changing the metal, with its usual cover of O"], "definition": "The energy of the slab with one adsorbate, less those of the relaxed clean slab and the free adsorbate, so that a negative one means binding. It has no zero-point, thermal or spin–orbit term.", "method": "Plane-wave PAW DFT, with a dipole correction and Gaussian smearing of 0.2 eV, extrapolated to none. r²SCAN+rVV10 relaxed the slabs at a cutoff of 570 eV with a Γ-centred 3×3 mesh. rev-vdW-DF2 and vdW-DF2 each relaxed the lowest structure and its references again, with no search of its own (so a looser form may be lower in it) and with the slab scaled to its own lattice, at 510 eV (570 for vdW-DF2). The free adsorbate is in a box, at Γ with 0.01 eV of smearing, relaxed from a conformer that the learned potential OrbMol chose. The DFT code's cutoffs are the middle of a smooth edge, and its single points have its search for lower electronic states. The slab's runs have no spin.", "slab": "The slab was cut from the bulk crystal, with 4 atomic layers. The lowest 2 are held at the bulk's places. Its cell has 64 W and 8 O, and one adsorbate on one side, which is 0.88 per nm².", "search": "The learned potential PET-MAD with D3 and another learned potential proposed poses from 240 starts and 48 further moves. DFT took a few steps in 10 trials, and went on to relax 4. The search was for the whole molecule, and didn't look for its reactions, whose products may lie much lower. Starts were put in contact, so a barrier may lie between the gas and a structure here.", "known_errors": "This sort of face wasn't checked against measurements. On others r²SCAN+rVV10 mostly bound small adsorbates too strongly, with mean errors of 23% for atoms, radicals and CO on bare metals, 31% for other molecules there and 41% on bare conducting compounds. Against the RPA on its own structures, on Cu, Ru, Mo and TiN, r²SCAN+rVV10 bound molecules more strongly by 0.42 eV on average (44%, in 38 cases), and atoms and radicals by 0.45 eV (12%, in 17). rev-vdW-DF2 did so by 21% and 13%. In 70 random cases, two searches that were at least as thorough as this one differed by over 0.05 eV in five (by up to 1.2 eV, or about 50%), and in a sixth only one of them found a minimum with the molecule whole. So a lower structure is missed in a few per cent or more. In 25 cases, 1.3 to 2 times the area moved the energy by 0.02 eV on average (1%), and 0.19 at most. On ten metallic faces two more held layers moved CO's and O's energies by 0.06 eV on average (2%), and by 0.13 at most.", "adsorption_energy_eV": {"r²SCAN+rVV10": -0.5, "rev-vdW-DF2": -0.42, "vdW-DF2": -0.4}, "agreement": "The 3 functionals agree on the sign. They span 0.10 eV, or 20% of r²SCAN+rVV10's value.", "log10_of_the_desorption_rate_per_s": {"about": "Only an estimate, which takes the binding energy for the barrier. Its prefactor of 1e16 per second is assumed, and could be off by two or three powers of ten. Each 0.1 eV of error in the energy is about another, and r²SCAN+rVV10 mostly binds too strongly, so the true rate is probably higher, and may lie outside the range. A reaction may come first.", "150 °C": {"r²SCAN+rVV10": 10, "range_over_the_functionals": [10, 11]}, "300 °C": {"r²SCAN+rVV10": 12, "range_over_the_functionals": [12, 12]}}, "in_r²SCAN+rVV10": {"geometry": {"about": "A bond here is a distance within 0.4 Å of the sum of two covalent radii, or 0.3 Å with H.", "binding": "No atom of it is within bonding distance of the surface, and it has no ordinary hydrogen bond.", "pair_that_comes_nearest_to_a_bond_ang": {"adsorbate H to surface W": 2.86}, "height_of_its_lowest_C_over_the_outermost_O_ang": 2.44, "largest_move_in_the_slab_but_for_H_ang": {"O": 0.01}, "shortest_distance_to_its_periodic_images_ang": 6.06}, "parts_of_the_energy_eV": {"straining_the_slab": 0.0, "straining_the_adsorbate": 0.01, "between_its_periodic_images_without_the_slab": 0.0, "joining_the_two_in_those_shapes": -0.51}, "rVV10's_term_within_the_whole_eV": -0.39, "bader_charges_e": {"net_on_the_adsorbate's_atoms": -0.01}, "dipole_of_the_free_adsorbate_debye": 0.0, "work_function_clean_and_covered_eV": [5.13, 4.86], "d_band_centre_of_the_clean_site_from_the_fermi_level_eV": {"W": -0.18}, "structure": {"about": "In Å, from the slab's nearest atom, with z along the outward normal.", "cell_ang": [[10.951, 0.0, 0.0], [-3.65, 10.325, 0.0], [0.0, 0.0, 29.0]], "adsorbate": ["Si 2.48 -0.37 3.37", "C 3.61 -1.58 2.50", "H 3.65 -2.55 3.01", "H 4.63 -1.21 2.40", "H 3.24 -1.78 1.48", "C 3.09 -0.10 5.12", "H 4.11 0.30 5.13", "H 2.45 0.61 5.65", "H 3.09 -1.03 5.68", "C 2.51 1.26 2.45", "H 3.52 1.68 2.37", "H 1.87 2.01 2.92", "H 2.13 1.12 1.42", "C 0.74 -1.05 3.38", "H 0.69 -2.00 3.92", "H 0.38 -1.22 2.37", "H 0.04 -0.35 3.86"], "nearest_atoms_of_the_slab": ["O 0.00 0.00 0.00", "O 4.57 2.59 0.00", "O 0.91 -2.58 0.00", "O 5.47 0.01 0.00", "W 3.12 1.76 -1.18", "W 4.03 -0.83 -1.19", "W 0.50 1.65 -1.14", "O 6.38 -2.58 0.00", "W 2.33 -3.51 -1.14", "W 1.41 -0.93 -1.15", "W 4.95 -3.40 -1.19", "O -0.92 2.58 0.00"]}}, "as_the_other_functionals_relaxed_it": {"rev-vdW-DF2": {"lattice_longer_by_percent": 0.3, "distance_from_its_H_to_W_ang": 2.89}, "vdW-DF2": {"lattice_longer_by_percent": 2.7, "distance_from_its_H_to_W_ang": 3.17}}, "orbital_levels_from_the_vacuum_eV": {"about": "An empty level within 1.2 eV of the vacuum is left out.", "r²SCAN+rVV10": {"free_adsorbate": {"highest_filled": -7.26}}}, "runs_below": "They are those on the slab with its adsorbate, and any that ran out of memory. The references' had like inputs, and are left out with their warnings. The first steps were stopped after six on purpose, which the DFT code can call a failure.", "run_times": ["relaxations with a learned potential, and not DFT (89 atoms): 19 s on one shared H100.", "search for poses with the learned potential PET-MAD-S 1.6.0 and D3 (89 atoms): 1,217 s on 16 vCPUs (AMD EPYC).", "r²SCAN+rVV10 first steps from several poses in the DFT code, 3 runs (89 atoms): 2,648 to 6,413 s each on 8 vCPUs (AMD EPYC, Intel Xeon).", "r²SCAN+rVV10 relaxation, 4 runs (89 atoms): 204 to 1,805 s each on 8 vCPUs (AMD EPYC, Intel Xeon).", "r²SCAN+rVV10 single point, 4 runs (89 atoms): 197 to 706 s each on 16 vCPUs (AMD EPYC, Intel Xeon).", "run in the DFT code that needed more memory, 2 runs: 201 to 581 s each on 8 vCPUs (Intel Xeon).", "rev-vdW-DF2 relaxation (89 atoms): 702 s on 8 vCPUs (Intel Xeon).", "rev-vdW-DF2 single point (89 atoms): 65 s on 16 vCPUs (AMD EPYC).", "vdW-DF2 relaxation (89 atoms): 486 s on 16 vCPUs (AMD EPYC).", "vdW-DF2 single point (89 atoms): 146 s on 16 vCPUs (Intel Xeon)."]}